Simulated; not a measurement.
{"material": "amorphous SiO₂/largely crystalline HfO₂ with an oxide layer of B, at 10.9×10¹⁴ cations/cm²", "family": "thinner and thicker dipole layers between amorphous silica and largely crystalline hafnia", "design": {"dopant": "B", "codopant": null, "share": 50, "cations": 12}, "added_cations_1e14_per_cm2": {"B": 10.88}, "method": "Learned potentials made this structure. NEP89 quenched the two films, and PET-MAD relaxed them, and then, with every mass set to 25 u, melted the middle of the stack at 5000 K, held it at 3200 K for 4.5 ps, cooled it to 1400 K in 9 ps and then to 100 K, and relaxed it. r²SCAN at 500 eV (PAW, Γ point, dipole correction) then relaxed it for up to 12 steps, towards 0.12 eV/Å. Atoms tagged 0 stayed where the potentials put them, and those tagged 2 moved as one body. The undoped stacks' and crystalline oxides' values were calculated beforehand in the DFT code, with the same PAW files. A threshold shift is the vacuum step of a blank, which is the same stack with a layer of HfO₂, less this stack's. The blank's layer has as many cations as this one. What HSE06 adds to the blank is taken from a blank with eight. No cell was tested for whether bonds still join the silica to the hafnia.", "check_against_measurements": "At this dose the method failed its check. With La, Al and Y, mean shifts from the blank were 0.37 V off, where predicting no shift gives 0.29, though the three came out in the measured order. From the stack with no layer, which wasn't the check's zero, they were 0.20 V off. The measured values were interpolated or scaled from other doses, and the other elements and quantities are unchecked at this one. No measured shift was compared for B.", "limits": "There is no silicon channel, gate metal or fixed charge, and the layer was put at the interface by hand. The potentials have no explicit long-range electrostatics. PET-MAD's energies favour large dipoles more than r²SCAN's do, so it probably exaggerates differences between layers. The slab's free faces can set its gap. The melt's height is fixed by an assumed volume for each oxide, which the added thickness mostly repeats.", "note": "This is one small glass. Its step scatters from glass to glass by 0.6 to 1.2 V, depending on the layer, so only the mean of many is a prediction. A state's shares are as the DFT code divides it among the atoms, and another division would give other shares.", "zero_of_the_shifts": "The blank only adds HfO₂ to HfO₂, which should shift nothing, yet its vacuum step lies 0.41 ± 0.05 V from that of the stack with no layer, for an unknown cause. So the zero of these shifts is unsure by about that much, and those from the blank were mostly more negative than the measured ones. This layer's mean shift is negative from the blank and positive from the stack with no layer, so the calculation doesn't show which way it moves a threshold.", "threshold_shift_of_all_cells_V": {"mean": -0.184, "standard_error": 0.105, "cells": 127, "mean_from_the_stack_with_no_layer": 0.22}, "r2SCAN": {"vacuum_step_hafnia_less_silica_eV": -2.777, "slab_gap_eV": 2.886, "highest_filled_state_shares": {"O": 0.94, "Si": 0.04, "Hf": 0.01, "B": 0.0}, "lowest_empty_state_shares": {"O": 0.43, "Si": 0.0, "Hf": 0.57, "B": 0.0}, "threshold_shift_V": 1.251, "largest_force_left_eV_per_angstrom": 0.086, "dopants": {"B": {"effective_coordination_number": 2.97, "oxygen_bond_angstrom": 1.367, "share_of_its_oxygens_on_Si": 0.14, "share_of_its_oxygens_on_Hf": 0.61}}, "Si_O_Si_bridges": 46, "oxygens_on_one_Si": 5, "O_O_bonds": 0}, "structure_from_the_learned_potentials": {"cell_angstrom": [10.5, 10.5, 30.0], "elements": "O O Si Si O O O O O Si O O O Si Si Si O O Si O Si O O Si O Si O Si O O O O O O O Si Si O Si O Si Si Si O O O Si Si O Si O O O O Si O O Si O O O O O O Si O O O O O Si O Hf O O O O Hf Hf Hf O O O O O Hf O Hf O Hf O O O O Hf Hf O O Hf O O O Hf Hf Hf O O O O Hf O O Hf O O Hf Hf O O O O O O O O Hf O Hf O O O O Hf O O O Hf Hf O Hf O O Hf O O O O O O O B B B O O O B B O B O O O O O B B O B B B O O B", "tags": "010111000101001111101011001110110110000000100001010000011011101101010011221212221111212121112222121211121222112221121122122111121112122122211212111111111111111111111111111111", "positions_angstrom": [[4.548, 9.423, 6.412], [9.808, 3.487, 9.487], [1.286, 8.733, 9.022], [0.546, 2.514, 9.906], [4.137, 1.781, 13.125], [3.602, 0.706, 10.741], [8.358, 1.677, 8.583], [8.595, 7.397, 7.876], [8.01, 4.345, 7.688], [4.15, 6.343, 10.38], [7.079, 8.586, 5.923], [0.287, 1.4, 11.042], [4.397, 6.359, 8.799], [4.321, 5.8, 7.303], [4.437, 8.072, 12.583], [3.609, 0.433, 12.356], [9.02, 8.916, 10.004], [7.702, 5.356, 12.438], [9.068, 6.255, 12.113], [0.946, 1.65, 8.565], [9.341, 7.43, 9.34], [2.76, 8.645, 8.334], [5.92, 1.238, 9.776], [5.218, 2.808, 12.416], [8.089, 6.135, 5.697], [7.242, 4.876, 6.343], [4.6, 9.691, 12.773], [4.415, 1.82, 9.887], [3.078, 7.648, 13.388], [6.336, 0.711, 5.441], [4.217, 7.852, 10.999], [2.703, 5.798, 10.849], [6.229, 2.314, 7.48], [5.589, 7.021, 13.108], [2.171, 4.367, 12.958], [0.662, 1.818, 6.954], [0.393, 9.435, 6.347], [3.767, 2.085, 8.414], [6.037, 2.273, 5.882], [2.039, 2.406, 6.378], [8.977, 3.139, 8.152], [6.831, 1.205, 8.481], [0.849, 10.488, 11.584], [0.237, 0.528, 6.048], [6.647, 10.227, 7.86], [4.456, 2.57, 5.742], [3.451, 2.866, 6.997], [8.753, 9.217, 11.58], [1.895, 8.942, 5.905], [1.556, 4.867, 11.533], [9.952, 2.892, 6.869], [6.951, 3.549, 5.371], [3.434, 4.455, 7.279], [9.718, 8.455, 5.754], [8.378, 7.651, 6.289], [4.616, 3.07, 10.908], [1.588, 3.568, 10.528], [3.227, 8.516, 6.76], [10.105, 9.785, 12.322], [0.122, 5.548, 11.821], [2.048, 0.138, 12.68], [3.613, 6.975, 6.432], [6.597, 1.937, 12.364], [5.461, 5.597, 10.96], [6.135, 9.835, 6.362], [8.825, 6.342, 10.384], [0.512, 7.299, 9.198], [8.478, 7.842, 12.333], [0.296, 9.447, 7.96], [5.799, 5.492, 6.737], [6.12, 5.587, 12.438], [1.397, 9.539, 10.398], [1.436, 0.079, 23.099], [5.27, 8.833, 22.62], [4.394, 6.002, 20.061], [0.067, 0.083, 24.572], [7.292, 7.164, 21.012], [9.273, 1.828, 24.2], [1.435, 7.079, 23.098], [9.273, 8.827, 24.202], [1.426, 9.342, 17.986], [9.479, 0.87, 18.612], [3.713, 8.551, 19.004], [6.717, 5.374, 18.725], [5.316, 7.082, 24.578], [2.287, 5.784, 16.585], [8.127, 0.078, 24.628], [10.231, 4.776, 18.418], [2.548, 1.829, 22.816], [7.893, 5.314, 20.43], [4.229, 4.991, 17.327], [0.232, 5.918, 16.738], [0.068, 7.082, 24.573], [8.127, 3.579, 24.627], [4.02, 8.827, 24.203], [6.684, 7.079, 23.104], [4.538, 0.331, 16.975], [0.02, 5.335, 22.615], [1.964, 8.872, 19.974], [7.796, 1.829, 22.816], [10.39, 8.925, 19.818], [8.012, 0.03, 21.038], [3.217, 9.403, 17.034], [1.435, 3.579, 23.099], [2.636, 5.43, 20.486], [8.127, 7.078, 24.629], [5.316, 0.081, 24.577], [7.796, 5.33, 22.815], [7.377, 0.324, 13.938], [2.843, 1.92, 20.426], [7.798, 8.828, 22.816], [5.316, 3.581, 24.578], [4.02, 5.328, 24.204], [4.571, 2.772, 20.068], [1.836, 5.513, 18.67], [4.02, 1.828, 24.205], [4.882, 6.766, 18.32], [1.226, 2.645, 14.263], [0.021, 8.833, 22.616], [5.27, 5.334, 22.621], [1.746, 7.132, 20.972], [0.067, 3.58, 24.571], [2.875, 3.58, 24.627], [8.005, 8.921, 18.861], [9.2, 3.645, 19.975], [8.467, 1.75, 20.018], [2.077, 0.097, 20.94], [6.685, 0.078, 23.105], [6.675, 2.003, 19.244], [2.235, 1.611, 18.598], [1.875, 3.561, 20.921], [2.875, 0.078, 24.627], [9.849, 9.574, 17.933], [0.02, 1.834, 22.614], [2.549, 8.829, 22.812], [3.593, 7.362, 16.824], [9.272, 5.329, 24.201], [6.684, 3.579, 23.104], [5.269, 1.834, 22.62], [10.045, 7.254, 15.4], [8.306, 0.149, 16.021], [2.874, 7.079, 24.626], [8.654, 8.68, 20.814], [2.548, 5.329, 22.814], [2.451, 4.384, 15.29], [6.351, 4.146, 16.706], [8.732, 7.858, 16.986], [0.723, 3.2, 17.709], [6.686, 3.585, 20.951], [1.479, 1.397, 16.356], [0.816, 1.742, 15.166], [7.252, 0.662, 15.239], [5.015, 3.93, 16.908], [1.582, 7.246, 15.139], [8.538, 4.562, 17.408], [9.45, 6.217, 19.675], [7.228, 4.699, 17.587], [7.161, 0.73, 12.638], [9.522, 6.35, 13.866], [5.117, 1.464, 16.51], [10.274, 9.413, 15.78], [6.264, 1.409, 15.765], [7.615, 10.386, 11.67], [5.456, 4.234, 13.142], [2.791, 9.278, 15.12], [7.643, 8.117, 17.777], [1.962, 3.8, 14.16], [6.379, 7.786, 17.541], [1.48, 2.105, 17.556], [5.926, 2.788, 20.078], [9.574, 0.043, 15.437], [10.14, 1.111, 14.842], [4.502, 2.68, 16.758], [2.498, 8.108, 14.511]]}, "structure_after_r2SCAN": {"cell_angstrom": [10.5, 10.5, 30.0], "elements": "O O Si Si O O O O O Si O O O Si Si Si O O Si O Si O O Si O Si O Si O O O O O O O Si Si O Si O Si Si Si O O O Si Si O Si O O O O Si O O Si O O O O O O Si O O O O O Si O Hf O O O O Hf Hf Hf O O O O O Hf O Hf O Hf O O O O Hf Hf O O Hf O O O Hf Hf Hf O O O O Hf O O Hf O O Hf Hf O O O O O O O O Hf O Hf O O O O Hf O O O Hf Hf O Hf O O Hf O O O O O O O B B B O O O B B O B O O O O O B B O B B B O O B", "tags": "010111000101001111101011001110110110000000100001010000011011101101010011221212221111212121112222121211121222112221121122122111121112122122211212111111111111111111111111111111", "positions_angstrom": [[4.548, 9.423, 6.412], [9.808, 3.473, 9.495], [1.286, 8.733, 9.022], [0.554, 2.509, 9.899], [4.154, 1.75, 13.141], [3.623, 0.693, 10.746], [8.358, 1.677, 8.583], [8.595, 7.397, 7.876], [8.01, 4.345, 7.688], [4.152, 6.351, 10.366], [7.079, 8.586, 5.923], [0.327, 1.402, 11.054], [4.397, 6.359, 8.799], [4.321, 5.8, 7.303], [4.482, 8.053, 12.556], [3.633, 0.409, 12.354], [9.016, 8.898, 10.028], [7.696, 5.309, 12.379], [9.074, 6.19, 12.052], [0.946, 1.65, 8.565], [9.344, 7.426, 9.329], [2.76, 8.645, 8.334], [5.935, 1.238, 9.786], [5.246, 2.768, 12.434], [8.089, 6.135, 5.697], [7.242, 4.876, 6.343], [4.621, 9.667, 12.786], [4.426, 1.811, 9.882], [3.117, 7.573, 13.32], [6.336, 0.711, 5.441], [4.271, 7.86, 10.974], [2.687, 5.842, 10.803], [6.229, 2.314, 7.48], [5.634, 7.006, 13.097], [2.215, 4.397, 12.898], [0.662, 1.818, 6.954], [0.393, 9.435, 6.347], [3.767, 2.085, 8.414], [6.037, 2.273, 5.882], [2.039, 2.406, 6.378], [8.977, 3.139, 8.152], [6.831, 1.205, 8.481], [0.874, 10.48, 11.585], [0.237, 0.528, 6.048], [6.647, 10.227, 7.86], [4.456, 2.57, 5.742], [3.451, 2.866, 6.997], [8.785, 9.18, 11.606], [1.895, 8.942, 5.905], [1.574, 4.869, 11.471], [9.952, 2.892, 6.869], [6.951, 3.549, 5.371], [3.434, 4.455, 7.279], [9.718, 8.455, 5.754], [8.378, 7.651, 6.289], [4.641, 3.039, 10.934], [1.622, 3.56, 10.488], [3.227, 8.516, 6.76], [10.131, 9.773, 12.326], [0.128, 5.514, 11.76], [2.077, 0.098, 12.684], [3.613, 6.975, 6.432], [6.618, 1.884, 12.45], [5.426, 5.566, 10.969], [6.135, 9.835, 6.362], [8.808, 6.326, 10.353], [0.512, 7.299, 9.198], [8.564, 7.792, 12.369], [0.296, 9.447, 7.96], [5.799, 5.492, 6.737], [6.117, 5.552, 12.426], [1.41, 9.529, 10.401], [1.372, -0.2, 22.978], [5.206, 8.554, 22.498], [4.345, 5.773, 19.985], [0.003, -0.197, 24.45], [7.218, 6.904, 20.896], [9.209, 1.549, 24.078], [1.371, 6.8, 22.976], [9.209, 8.548, 24.08], [1.417, 9.191, 17.914], [9.551, 0.685, 18.681], [3.684, 8.345, 18.961], [6.669, 5.112, 18.629], [5.252, 6.803, 24.456], [2.287, 5.619, 16.498], [8.063, -0.201, 24.506], [10.198, 4.595, 18.282], [2.484, 1.55, 22.694], [7.85, 5.055, 20.314], [4.196, 4.786, 17.283], [0.229, 5.773, 16.65], [0.004, 6.802, 24.451], [8.063, 3.3, 24.505], [3.956, 8.548, 24.081], [6.62, 6.8, 22.982], [4.604, 0.12, 16.986], [-0.044, 5.055, 22.493], [1.902, 8.607, 19.875], [7.732, 1.55, 22.694], [10.339, 8.649, 19.679], [7.958, -0.248, 20.96], [3.237, 9.233, 17.008], [1.371, 3.3, 22.977], [2.598, 5.17, 20.377], [8.063, 6.799, 24.507], [5.252, -0.198, 24.455], [7.732, 5.051, 22.693], [7.495, 0.318, 14.03], [2.823, 1.645, 20.303], [7.734, 8.549, 22.694], [5.252, 3.302, 24.457], [3.956, 5.049, 24.083], [4.576, 2.443, 19.946], [1.785, 5.318, 18.591], [3.956, 1.548, 24.083], [4.874, 6.55, 18.261], [1.321, 2.556, 14.087], [-0.043, 8.554, 22.494], [5.206, 5.054, 22.499], [1.697, 6.86, 20.875], [0.003, 3.301, 24.449], [2.811, 3.3, 24.505], [7.97, 8.764, 18.73], [9.176, 3.441, 19.875], [8.482, 1.525, 20.04], [2.003, -0.157, 20.821], [6.621, -0.201, 22.983], [6.718, 1.697, 19.162], [2.22, 1.456, 18.479], [1.866, 3.287, 20.812], [2.811, -0.201, 24.505], [9.834, 9.442, 17.828], [-0.044, 1.554, 22.492], [2.485, 8.55, 22.69], [3.592, 7.175, 16.781], [9.208, 5.05, 24.079], [6.62, 3.3, 22.982], [5.205, 1.555, 22.499], [10.068, 7.117, 15.304], [8.542, 0.11, 16.063], [2.81, 6.799, 24.504], [8.591, 8.412, 20.659], [2.484, 5.05, 22.692], [2.537, 4.233, 15.213], [6.31, 4.022, 16.544], [8.722, 7.754, 16.835], [0.714, 3.039, 17.564], [6.659, 3.301, 20.839], [1.61, 1.316, 16.192], [0.95, 1.642, 14.996], [7.418, 0.599, 15.346], [4.997, 3.748, 16.838], [1.615, 7.074, 15.045], [8.506, 4.413, 17.277], [9.366, 6.016, 19.551], [7.191, 4.519, 17.45], [7.21, 0.692, 12.724], [9.525, 6.174, 13.829], [5.2, 1.268, 16.578], [10.379, 9.268, 15.666], [6.424, 1.239, 15.975], [7.622, 10.318, 11.764], [5.48, 4.201, 13.155], [2.815, 9.112, 15.118], [7.634, 7.944, 17.648], [2.037, 3.728, 14.046], [6.386, 7.53, 17.459], [1.515, 1.971, 17.407], [5.928, 2.477, 19.957], [9.747, -0.068, 15.34], [10.294, 0.97, 14.695], [4.535, 2.469, 16.78], [2.53, 7.965, 14.458]]}, "run_times": ["melt and quench of 2 cells with the learned potential PET-MAD, 64 runs (174 atoms): 2,327 to 4,877 s each on 4 vCPUs (AMD EPYC, Intel Xeon).", "r²SCAN relaxation, 128 runs (174 atoms): 106 to 581 s each on 16 vCPUs (AMD EPYC, Intel Xeon).", "HSE06 single point, 4 runs (174 atoms): 406 to 969 s each on 16 vCPUs (AMD EPYC, Intel Xeon)."]}